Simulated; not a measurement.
{"formula": "BaCoNb2O8", "space_group": "P-1", "property": "altermagnetism and spin splitting", "method": {"name": "r²SCAN+U (U = 2.3 eV on Co)", "program": "dft", "known_error": "Its classing of a given order agreed with a second analysis for all 137 antiferromagnets in our tests, so it is as sure as the calculated order and structure."}, "notes": ["These values belong to the calculated collinear order, which may well not be the real one, and another order would have others.", "In the calculated order, spins are opposed in all of the Co–Co pairs at 4.93 Å and in none at 5.42 Å. The real crystal's pattern can be another.", "The remaining notes are on the crystal's structure and ground state.", "In our tests on oxides, the gap in r²SCAN with a U missed measured ones by 0.5 eV on average, and was about as often too wide as too narrow.", "r²SCAN+U can choose the wrong magnetic order, or give one to a crystal that really has none."], "caution": "The crystal's structure or ground state is in some doubt; see the notes after the results.", "values": {"is_altermagnet": false, "largest_spin_moment_within_a_sphere_μB": 0.91}, "structure": {"cell": {"a": 4.931, "b": 5.415, "c": 7.437, "alpha": 81.2, "beta": 84.14, "gamma": 63.69}, "sites": [["Ba", "1a", 0, 0, 0], ["Co", "1b", 0, 0, 0.5], ["Nb", "2i", 0.2728, 0.4334, 0.6568], ["O", "2i", 0.0208, 0.2562, 0.6357], ["O", "2i", 0.0503, 0.208, 0.2929], ["O", "2i", 0.4089, 0.7445, 0.5296], ["O", "2i", 0.4096, 0.2982, 0.8791]], "relaxed_in": "r²SCAN+U (U = 2.3 eV on Co)", "starting_structure": "a calculated one from the Alexandria database"}, "ground_state": {"method": "r²SCAN+U", "program": "dft", "energy_above_hull_meV_per_atom": 147, "magnetic_order": "antiferromagnetic", "kind_of_order_is_decided_in_this_method": false}, "notes_on_the_results": {"notes": ["It isn't an altermagnet, since a translation takes one spin's atoms to the other's, which makes the two spins' bands the same at every k-point. None of the orders that were searched is one.", "The remaining notes are on the crystal's structure and ground state.", "The magnetic order is undecided, since the lowest states are too close to rank with confidence.", "The gap depends on the order: in r²SCAN+U and on the same k-points, another state, with a net moment of 1.0 μB per formula unit, has a gap that is 0.12 eV narrower."]}}